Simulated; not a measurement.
{"formula": "Hf3ZrS8", "space_group": "R-3m", "property": "point defect", "of": {"defect": "interstitial Zr"}, "method": {"name": "r²SCAN+rVV10 supercell at one k-point, searched from several starting structures in PBEsol, corrected for its size, and set against HSE06's band edges", "program": "VASP 6.6.1, with our DFT code for the band edges and the permittivity, and pydefect 0.10.1 for the correction"}, "notes": ["Charges from +4 to −2 were calculated, in a supercell of 48 atoms whose images lie 10.3 Å apart. There, at one mean-value k-point, away from Γ, VASP relaxed 25 defect structures with PBEsol, and then, with r²SCAN+rVV10, the best at each charge that the defect held. A relaxation stops, often at its first step in the second functional, once it is predicted to gain under 4 meV more in the first or 8 meV in the second, and that gain is counted. One that runs out of steps may have up to 50 meV left. The size correction (after Kumagai and Oba) uses a static permittivity of 5 to 38 by axis.", "The remaining notes are on the crystal's structure and ground state.", "The gap in r²SCAN+rVV10 is typically 20 to 30% too narrow, by our tests."], "caution": "Some of these results are doubtful; see the notes after them.", "structure": {"cell": {"a": 7.289, "c": 18.011}, "sites": [["Hf", "9d", 0.5, 0, 0.5], ["Zr", "3b", 0, 0, 0.5], ["S", "6c", 0, 0, 0.2463], ["S", "18h", 0.1653, 0.8347, 0.0868]], "relaxed_in": "r²SCAN+rVV10", "starting_structure": "a calculated one from the Alexandria database"}, "values": {"host_band_gap_eV": 1.7, "stable_charges": [4, 3, 2, 1], "further_charges_may_be_stable": true, "transition_levels": [{"charges": "+4/+3", "above_valence_band_eV": 0.92, "below_conduction_band_eV": 0.78}, {"charges": "+3/+2", "above_valence_band_eV": 1.09, "below_conduction_band_eV": 0.61}, {"charges": "+2/+1", "above_valence_band_eV": 1.27, "below_conduction_band_eV": 0.44}], "formation_energy_with_fermi_level_at_valence_band_top_eV": {"+4": -4.07, "+3": -3.15, "+2": -2.06, "+1": -0.79}, "formation_energy_with_fermi_level_in_mid_gap_eV": -0.66, "growth_for_these_energies": {"favours_the_defect": "most", "chemical_potentials_from_elements_at_0_K_eV": {"Zr": -2.79}, "in_equilibrium_with": ["the phases into which the crystal would decompose, in its place", "solid ZrS₂ from the Materials Project", "solid Zr₅S₈ (structure by analogy)"]}, "opposite_growth": {"chemical_potentials_from_elements_at_0_K_eV": {"Zr": -4.65}, "in_equilibrium_with": ["the phases into which the crystal would decompose, in its place", "solid ZrS₂ from the Materials Project", "solid ZrS₃ from the Materials Project"], "adds_to_formation_energy_eV": 1.86}, "unpaired_electrons": {"+4": 0, "+3": 1, "+2": null, "+1": null}, "capture_of_a_carrier": {"charge_before": 3, "captures": "hole", "zero_phonon_line_eV": 0.92, "relaxation_energy_eV": 0.35, "mean_phonon_energy_meV": 31, "huang_rhys_factor": 11.2, "classical_barrier_to_nonradiative_capture_eV": 0.23, "emission_peak_if_radiative_eV": 0.57, "emission_width_at_300_K_eV": 0.34}}, "ground_state": {"method": "r²SCAN+rVV10", "program": "our DFT code", "energy_above_hull_meV_per_atom": 8, "magnetic_order": "none"}, "notes_on_the_results": {"notes": ["Aligned by the mean electrostatic potential, HSE06's valence-band top lies 0.31 eV below r²SCAN+rVV10's, and its conduction-band bottom 0.18 eV above r²SCAN+rVV10's, whose gap is 1.21 eV with the supercell's settings. These values leave out spin–orbit coupling, which hardly changes the ground state's gap. Unless it is said below, a deep level stays put while those edges move, so its depth changes by that edge's shift.", "It isn't clear whether one of its orbitals shifts with a band edge from r²SCAN to HSE06, which leaves its donor level, its acceptor level and its level (−1/−2) unsettled.", "At a charge of +4, it has 6 S at 2.57 Å. At a charge of +3, with one unpaired electron and 61% of the atoms' spin on three Zr, it has 6 S at 2.58 Å. At a charge of +2, with two unpaired electrons and 45% of the atoms' spin on two Zr, it has 6 S at 2.59 Å. At a charge of +1, with three unpaired electrons, it has 6 S at 2.59 Å. At a charge of −1, with one unpaired electron and 47% of the atoms' spin on two Zr, it has 6 S at 2.59 Å.", "These energies put the crystal 8 meV per atom above its competing phases of other formulas, which is within the functional's error, so it is taken as level with them, which narrows the chemical potentials' range or fixes them. From its element at 0 K, whatever else that would form, it costs 2.79 eV less.", "At a charge of +3 the defect can capture a hole from the valence-band top, which frees 0.92 eV. The atoms then move, by 2.2 amu^½ Å in mass-weighted distance, and give 0.35 eV to phonons, so the emission peaks at 0.57 eV. Of that relaxation, 0.23 eV is the correction for the cell's size, mostly for the ions' polarisation beyond it. The motion and its forces are only those within the cell. By the forces that set off that motion, the phonons' mean energy is 31 meV, and so the Huang–Rhys factor is 11. That makes the band 0.25 eV wide at half its height in the cold, and 0.34 eV at 300 K. The two states' parabolas cross 0.23 eV up, which is the classical barrier to capture without light. Any error in HSE06's gap passes into these energies. Stiff modes rule the phonons' mean energy, so the Huang–Rhys factor is a lower bound. This isn't the light of a transition within Zr's own d or f shells, which wasn't calculated. In our tests in GaN, this method's emission peaks were 0.15 to 0.9 eV too low.", "Where Zr has a partly filled d or f shell, its levels are less sure, since r²SCAN misplaces such a shell. The spin isn't settled, since with no unpaired electrons the charge of +2 lies only about 0.07 eV higher than with two; and with one unpaired electron the charge of +1 lies only about 0.06 eV higher than with three. At a charge of −2, besides the usual starting structures, two of the structures began with this Zr in the void that it takes at a charge of 0, and one in another void that was used for the positive charges. In r²SCAN+rVV10 the best structure at −2 came from such a starting structure. At −1, r²SCAN+rVV10 preferred one of the usual structures, which had begun or ended in the first of those voids, to PBEsol's choice. Each new best structure was then relaxed at the charges beside its own too, and gave nothing clearly lower there. At −1 and −2, r²SCAN+rVV10 relaxed more than one structure, and the first was kept unless another lay over 0.05 eV lower, both with and without the size correction. At −2 a second structure is about as low, so which of them the defect takes is uncertain.", "At a charge of −1, but for the move of the conduction-band bottom to HSE06's, electrons are bound hardly more deeply than in the perfect crystal, if at all, and may lie on the host. So that charge isn't counted. Whether a charge more negative than +1 is stable isn't known, since that turns on an energy that this method can't give.", "These numbers aren't settled, and are only for information. With the Fermi level at the valence-band top, the formation energy came out at 0.78 eV at a charge of 0, 2.29 eV at −1 and 3.97 eV at −2. Counted from the valence-band top, the runs put the level (+1/−1) at 1.54 eV and the level (−1/−2) at 1.67 eV.", "With the Fermi level less than 1.05 eV above the valence-band top its energy is below zero, so it would form until it had pushed the Fermi level back.", "The size correction reaches 2.5 eV, so the energy at a charge of +4 and +3 is less sure. The charges +3 and +2 are stable by 0.09 eV at most, which is within this method's error, so they may not all be stable. Each charge's spin was chosen at a k-point that splits degenerate levels, and in PBEsol unless another came close there, so a higher one may be the true one. Only its likeliest places were calculated, so a lower one may have been missed. Only the nearest neighbours are listed, so longer bonds may be left out."], "on_the_method": {"known_error": "This sort of defect wasn't checked systematically, but donors' levels deeper than 0.1 eV were 0.4 eV from measured ones on average, and anion vacancies' 0.6 eV; formation energies were 0.5 eV off for Schottky and Frenkel pairs, nearly all in halides, and a like calculation of neutral oxygen vacancies was 0.8 eV off."}}, "run_times": {"this_property": ["Our DFT code, r²SCAN single point, 2 runs (12 atoms): 9 s (50 k-points) and 12 s (5×5×5 k-mesh) on 4 vCPUs (AMD EPYC).", "Our DFT code, r²SCAN single point with band energies, 2 runs (12 atoms, 50 k-points): 11 s (bands at 11 k-points) and 16 s (bands at 33 k-points) on 4 vCPUs (AMD EPYC).", "Our DFT code, HSE06 single point with band energies (12 atoms, 4×4×4 k-mesh, bands at 1 k-point): 67 s on 16 vCPUs (AMD EPYC).", "Our DFT code, r²SCAN single point with band energies (12 atoms, 4×4×4 k-mesh, bands at 4 k-points): 7 s on 4 vCPUs (AMD EPYC).", "Our DFT code, r²SCAN DFPT Γ-point phonons, permittivity and Born charges with their ground state (12 atoms, 108 k-points, 6×6×6 k-mesh for the density and further k-points of its own for the field's response): 78 s on 16 vCPUs (AMD EPYC).", "pydefect, finite-size charge corrections, 39 runs: 2 to 5 s each on 4 vCPUs, summing to 2.0 min.", "Its runs, timed or not, include those on the perfect crystal, and any on an element, but not those behind its hull of competing phases."]}}